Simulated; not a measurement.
{"formula": "Hf4TiC5", "space_group": "I4/m", "property": "a calculation that gave no result", "of": {"calculation": "a search for hops in a learned potential", "settings": {"ion": "C", "by": "interstitial"}}, "method": {"name": "a search for hops in a learned potential, for the crystal as relaxed in r²SCAN", "program": "UPET 0.3.1, and the DFT code"}, "structure": {"cell": {"a": 7.248, "c": 4.592}, "sites": [["Hf", "8h", 0.2013, 0.3999, 0], ["Ti", "2a", 0, 0, 0], ["C", "2b", 0, 0, 0.5], ["C", "8h", 0.0987, 0.7049, 0]], "relaxed_in": "r²SCAN", "starting_structure": "a calculated one from the Alexandria database"}, "ground_state": {"method": "r²SCAN", "program": "dft", "energy_above_hull_meV_per_atom": 34, "magnetic_order": "none"}, "notes_on_the_results": {"notes": ["No barrier is given for interstitial C, since the search in the learned potential failed to reach the saddle of a hop that may decide the barrier, and a second search, in PET-OMat, gave no sound path either. So DFT had no sound path to calculate. The search ran in the learned potential PET-MAD, in a supercell of 80 atoms that repeats every 10.3 Å, with the crystal's lattice held. The interstitial and its saddles were then relaxed again in a cell of 320 atoms (14.5 Å), whose energies are given. The interstitial can rest in several forms. Form A is at (0.00, 0.00, 0.36), with 1 Ti at 1.92 Å and 1 C at 1.27 Å. Form B, which is 0.01 eV higher, is at (0.07, 0.15, 0.18), with 1 Ti at 1.95 Å, 3 Hf at 2.32 Å and 3 C at 1.58 Å. Energies are counted from the interstitial's lowest form. The interstitial's lowest hops are one from form B to form B, of 1.70 Å along c, with its saddle at 0.37 eV; one from form B to form B, of 1.69 Å in the ab plane, at 0.40 eV; one from form B to form B, of 2.93 Å, at 0.44 eV; one from form B to form B, of 3.02 Å, at 1.27 eV; one from form A to form A, of 3.95 Å along c, at 1.33 eV. Of 40 candidate hops, 21 were followed to a saddle. The search dropped 5 of the 40 beforehand, for lying over about 5 eV halfway or for sliding to another resting place. As the potential relaxes them, without DFT, the hops that it followed to a saddle cross the crystal in all three directions at 1.27 eV, which is at best an upper limit. That figure doesn't count as a value. Halfway along, and roughly relaxed by the potential in the smaller cell, one hop whose saddle wasn't reached lies at 1.32 eV. The search broke down there, so that is no result. Its band had its highest image at 2.45 eV when given up, which is no result either. The search was then repeated with PET-OMat as the potential. As the potential relaxes them, without DFT, the hops that it followed to a saddle cross the crystal along c at 1.33 eV, which is at best an upper limit. That figure doesn't count as a value. Halfway along, and roughly relaxed by the potential in the smaller cell, one hop whose saddle wasn't reached lies at 0.85 eV. The search broke down there, so that is no result. Its band had its highest image at 1.35 eV when given up, which is no result either. Every barrier, place, length and energy here, but the perfect crystal's, comes from structures that the learned potential relaxed and DFT didn't. Fixed settings of the search for hops, unless a run says otherwise: BFGS relaxes the defect's forms to 0.015 eV/Å or for 150 steps, whichever comes first. Each hop is first relaxed halfway along, in up to 5 of the roomiest ways past the atoms in between. Only hops that may bear on a barrier, and a few more, get a band, by one of those ways. Another way gets one only if its middle lies below that band's top, so a lower way can be missed. A band starts with 5 to 9 images between its ends, and has springs of 1 eV/Å² and the improved tangent. FIRE moves it to 0.3 eV/Å or for 25 steps, and then, with its top image climbing and looser limits for the others, to 0.04 eV/Å or for 80 steps. A band that passes a resting place is split there. A top image that hasn't settled is then moved on its own, by BFGS. A hop is given up if its ends relax to other places, if over 0.12 eV/Å is left on its top image, or if an atom jumps over 2.2 Å between images. In a larger cell BFGS relaxes each form and saddle to 0.01 eV/Å or for 110 steps, with a saddle kept from moving along its unstable mode, or along its band if none is found. It counts as lost there if its fastest atom's distance to one of its 4 nearest neighbours changes by over 0.3 Å. Any band still running 120 minutes into the search is stopped, and so is any relaxation at 180 minutes. Fixed settings of the denser bands in PET-MAD: up to 12 hops that still have no saddle, and may decide the easiest path or the barrier that was asked for, get such bands from two starts, and keep the lower. Those have 7 to 35 images between their ends, whatever number the run has set, and springs of 5 eV/Å². FIRE moves them whole for up to 250 steps, and only then do their top images climb, by BFGS. They are given up 220 minutes into the search, and in this potential the search's other two limits on time are 180 minutes longer than usual. Within one search, any second potential only recalculates the energies, with no atom moved, and its figures aren't given here."]}, "run_times": {"this_calculation": ["The learned potential PET-MAD, relaxations and nudged elastic bands for an interstitial's hops, then single points of the smaller cell in PET-OMat (81 atoms, at least 21 paths, minima and saddles relaxed again with 321 atoms): 4.5 h on 16 vCPUs (Intel Xeon).", "The learned potential PET-OMat, relaxations and nudged elastic bands for an interstitial's hops, then single points of the smaller cell in PET-MAD (81 atoms, at least 19 paths, minima and saddles relaxed again with 321 atoms): 4.5 h on 16 vCPUs (Intel Xeon).", "Together these used 145 vCPU-hours."]}}